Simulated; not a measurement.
{"title": "Selective deposition: binding and first reactions of SnCl₄ [tin tetrachloride] on amorphous Si₃N₄ with 4.3 NH₂ and 4.3 NH per nm²", "notation": "A star marks what is bound to the surface.", "series": [{"series": "Selective deposition: SnCl₄ [tin tetrachloride] on each surface", "what_changes": "the surface"}, {"series": "Selective deposition: each precursor on amorphous Si₃N₄ with 4.3 NH₂ and 4.3 NH per nm²", "what_changes": "the precursor"}], "method": {"slab": "The slab was cut from a glass that learned NEP potentials quenched from the melt, and that r²SCAN+rVV10 relaxed to zero stress. Its lower part is held, and the cut bonds there are capped with H. The learned PET-MAD-S 1.6 annealed both the glass and the slab's top, and r²SCAN+rVV10 then chose among several forms. For this record DFT relaxed all but the 39 held atoms of the slab's 105 (Si₃₁N₄₆H₂₈), in a periodic cell of 10.73 by 10.87 Å at 87° (1.16 nm²) that is 27.5 Å high.", "dft": "Plane-wave PAW DFT, with a cutoff of 510 eV (around which the plane waves fade out), the Γ point alone, Gaussian smearing of 0.01 eV and a dipole correction. Each gas is one molecule in a box, at the same cutoff. Structures were converged on r²SCAN+rVV10's own forces, to 0.03 eV/Å unless a doubt says otherwise, by our optimiser, in which a learned potential only chooses the next point. Each energy is then a single point with a search for lower electronic states, magnetic ones included. The values in HSE06-D3(BJ), optB88-vdW, rev-vdW-DF2 and ωB97M-V are such single points on r²SCAN+rVV10's structures, and not those methods' own minima or saddles.", "search_for_poses": "Poses of the whole molecule were proposed by the learned potential PET-MAD-S 1.6.0 and another learned potential, from 208 starts and by brief heating. DFT relaxed 6 of the lowest. The bound state is the lowest that stayed whole, of those and of the reactions' own starts, and a lower one may exist.", "search_for_reactions": "The sorts of reaction were chosen by rule, from the molecule's groups and the face's sites. Each was searched with the potential PET-MAD (PET-MAD-S 1.6, learned from r²SCAN without spin), with D3(BJ) added, from many docked starts at a few sites of each kind and from the lowest poses, by climbing from half-made bonds and by driving them. A second search with a learned potential proposed further paths. DFT followed the likeliest paths of the likeliest sorts, going by their tops and by how firmly their products are held. A product is its own path's, and a lower one may lie at another site. A saddle has a negative curvature in DFT, and was followed down on both sides. No barrier was searched for between the gas, the bound state and a path's own start. A lower path, or another reaction altogether, may exist.", "warnings": "The optimiser's points go through the program's interface for dynamics, which can warn of a trajectory's energy whenever the search jumps to an unrelated structure. A real change of electronic state at a given structure shows against its single point, and is then listed as a doubt.", "states": "All of these are r²SCAN+rVV10's, unless a key names another method. An atom's number is its place in the cell, and a bonded neighbour is any atom within about 1.3 times the sum of the covalent radii, which at a saddle can be a mere contact. Energies count from the surface before the step, with any arriving gas far away. An imaginary wavenumber is from DFT's curvature along a direction that the optimiser's model gave, so its size is a lower limit. A slab's gap and edges are those of the whole thin slab at its k-points, surface states and underside included, so they aren't the material's own. Where a molecule has no bound empty level, its LUMO is a state of its box. The dipole is the whole cell's, and is positive where its positive end is on top. Lists of vibrations hold the other atoms still, and so can give a smaller imaginary one. Positions are those of the molecule and the atoms that hold it, with the vacuum along +z."}, "known_errors": ["This method's transition states missed our check against measurements: r²SCAN+rVV10 put 18 of 19, mostly of small molecules on silicon and metals, lower against the gas than experiments do, and was off by 0.38 eV on average (76% of their mean size, or 3.7 decades in a rate at 250 °C), and rev-vdW-DF2 by 0.30 eV (59%). A second check judged r²SCAN+rVV10's mean errors by pass marks that we fixed beforehand. Its measurements are mostly of small molecules, and its desorptions mostly of weakly bound ones, near 200 K. The 55 free-energy barriers to desorption from metals were 22% off, mostly too high, which passes, but is no better than guessing one value for all (rev-vdW-DF2 was 30% off, mostly too low, and misses). Without Au and Ag r²SCAN+rVV10's error is 32%, which would miss. The 31 on bare oxides and graphite were 18% off, which passes (rev-vdW-DF2 was 29% off, and misses). The 20 prefactors of desorption were 1.5 decades off, mostly too high, which only just passes, but is no better than guessing one value for all. The 16 free-energy barriers to a first reaction on metals were 26% off, mostly too low, which misses (rev-vdW-DF2 was 26% off, mostly too low, and misses). The 14 free-energy barriers to a layer's decomposition on metals were 51% off, mostly too high, which misses, and is no better than guessing one value for all (rev-vdW-DF2 was 50% off, and misses). The worst was four times too high, in a perfect layer that left its fragments no free site, and 3 more layers gave no value. The 10 chances that a precursor reacts at a collision were 4.2 decades off, too high in 8, which misses, and is no better than guessing one value for all (rev-vdW-DF2 was 4.0 decades off, too high in 8, and misses). About half of those references are our estimates from the dose that saturates a face, whereas the calculation is for its best site. The 12 chances that H₂ or CH₄ reacts at a collision with a metal were 1.6 decades off, too high in 12, which passes (rev-vdW-DF2 was 1.0 decades off, too high in 10, and passes). The 43 full layers' densities were 27% off, which misses. On metals the outcome was right for 42 of 43 molecules that react on heating, and 18 of 27 that leave whole, which misses. Another 5 of its slowest cases hadn't ended. No rate was checked for a precursor of Mo, Ru or Hf, on a native oxide, or for any precursor on a layer.", "In r²SCAN+rVV10, 39 bound states moved by 0.02 eV on average (1% of the binding), and by 0.2 eV at most. The tops of 34 fastest reactions moved by 0.11 eV (11% of the barrier): four were lower by 0.1 to 0.5 eV, and three were higher, the worst by 0.8 and 1.2 eV. Once a slower reaction's top fell by 0.5 eV, which made it the fastest. Both searches share their potentials and their rules for sites, so they can miss the same path.", "Outside the rates, energies are electronic ones, extrapolated to no smearing, with no zero-point, thermal or entropy terms and no spin–orbit coupling. They hold for this slab and coverage, and the slab's size wasn't varied for this case.", "The face is one ideal slab, without steps, defects or impurities other than any that its description names, and it carries one such molecule in each cell.", "These are calculated steps on ideal slabs, and no forecast of whether or where a film grows, even where the methods agree. A rule that we built on such steps called 22 of 50 published cases of selective deposition rightly (44%), where always saying “no selectivity” gets 25.", "The Si₃N₄ slab isn't in its lowest form. The values here count from the slab as it was prepared, unless they say otherwise."], "doubts": ["This is one patch of 1.2 nm² of one glass, whose sites differ from each other and from other patches'. Its top has tetrahedra that share an edge, which may be unusually reactive."], "binding": {"value": {"quantity": "adsorption energy, which is negative where it binds. With its sign turned it's the barrier to desorption, if none lies in the way of adsorption", "eV": {"r²SCAN+rVV10": -1.61, "HSE06-D3(BJ)": -1.71, "optB88-vdW": -1.59, "rev-vdW-DF2": -1.39, "ωB97M-V": -1.56}, "agreement": "The slab's 5 methods with dispersion agree on the sign, and span 0.32 eV, or 20% of r²SCAN+rVV10's value."}, "relaxed_poses_above_the_lowest_in_r²SCAN+rVV10_eV": "0.00, 0.00, 0.07, 0.22, 0.28, 0.30. These are the relaxations' own energies, before any search for a lower magnetic state.", "held_by": "2 bonds between its Sn and the face's N and 3 hydrogen bonds between its Cl and the face's H", "shortest_distances_Å": {"its Sn to the face's N": 2.27, "its Cl to the face's H": 2.48}, "its_most_stretched_bond": "Sn–Cl, by 6%", "states": {"the surface alone": {"bonded_neighbours_Å": {"N72": "H90 1.01, Si69 1.74, Si59 1.75", "N97": "H98 1.01, H99 1.01, Si63 1.72"}, "bader_charges_e": {"N72": -1.96, "N97": -1.57}, "gap_eV": {"r²SCAN+rVV10": 3.77, "HSE06-D3(BJ)": 4.4}, "band_edges_from_the_vacuum_eV": {"r²SCAN+rVV10": {"highest_filled": -4.53, "lowest_empty": -0.76}, "HSE06-D3(BJ)": {"highest_filled": -5.15, "lowest_empty": -0.75}}, "dipole_e_Å": 0.48}, "the free molecule": {"bonded_neighbours_Å": {"Sn106": "Cl110 2.30, Cl108 2.30, Cl109 2.30, Cl107 2.30"}, "bader_charges_e": {"Sn106": 2.08}, "homo_lumo_gap_eV": {"r²SCAN+rVV10": 4.75, "HSE06-D3(BJ)": 5.72}}, "the bound molecule": {"bonded_neighbours_Å": {"N72": "H90 1.03, Si69 1.82, Si59 1.84, Sn106 2.27", "N97": "H99 1.02, H98 1.03, Si63 1.81, Sn106 2.41", "Sn106": "N72 2.27, N97 2.41, Cl109 2.40, Cl107 2.40, Cl108 2.42, Cl110 2.43"}, "bader_charges_e": {"N72": -1.87, "N97": -1.52, "Sn106": 2.17, "sum over the atoms from the gas": -0.33}, "gap_eV": {"r²SCAN+rVV10": 2.9, "HSE06-D3(BJ)": 3.81}, "dipole_e_Å": -0.94}}, "vibrations": {"method": "r²SCAN+rVV10, harmonic, with imaginary wavenumbers written as negative", "moving_atoms": "H3Cl4N2Sn", "zero_point_energy_less_the_reactants_eV": 0.07, "wavenumbers_per_cm": [3414, 3370, 3344, 1570, 1059, 1055, 1023, 962, 701, 589, 537, 519, 463, 352, 322, 319, 314, 274, 201, 160, 157, 137, 128, 121, 100, 92, 85, 54, 51, 40]}, "positions_Å": "Si59 -0.11 8.54 12.42; Si63 1.47 4.28 12.38; Si69 2.19 9.35 12.82; N72 0.95 8.58 13.92; H90 0.65 9.27 14.62; N97 1.67 5.05 14.00; H98 1.32 4.39 14.70; H99 2.68 5.04 14.17; Sn106 1.40 6.95 15.44; Cl107 1.83 5.24 17.06; Cl108 -0.96 6.42 15.43; Cl109 1.17 8.77 16.99; Cl110 3.78 7.28 15.10"}, "reactions": [{"sort": "exchange of its Cl with the face's N–H", "equation": "N–H* + SnCl₄ → N–SnCl₃* + HCl", "reacting_bonds": {"where_the_path's_search_began": "at an NH₂ bonded to one Si, with that group's own hydrogen", "bonds_to_form": ["Sn106–N103"], "bonds_to_break": ["N103–H104", "Sn106–Cl107"], "pairs_that_the_search_drew_together": ["H104–Cl107"]}, "outcome": "Two saddles were found on the path.", "doubts": ["Some of these results are doubtful; see the notes after them."], "values": [{"quantity": "barrier, from the bound molecule to the highest saddle", "eV": {"r²SCAN+rVV10": 0.75, "HSE06-D3(BJ)": 0.73, "optB88-vdW": 0.76, "rev-vdW-DF2": 0.72, "ωB97M-V": 0.74}, "agreement": "The slab's 5 methods with dispersion span 0.04 eV, or 5% of r²SCAN+rVV10's value."}, {"quantity": "energy of the highest saddle, from the reactants apart", "eV": {"r²SCAN+rVV10": -0.86, "HSE06-D3(BJ)": -0.98, "optB88-vdW": -0.82, "rev-vdW-DF2": -0.66, "ωB97M-V": -0.83}, "agreement": "The slab's 5 methods with dispersion agree on the sign, and span 0.32 eV, or 37% of r²SCAN+rVV10's value."}, {"quantity": "largest rise to a saddle on the path itself, between the two states that give it in r²SCAN+rVV10", "definition": "The energy of saddle 2 less that of intermediate 1. It's the path's largest rise from a minimum to a later saddle.", "eV": {"r²SCAN+rVV10": 0.92, "HSE06-D3(BJ)": 0.93, "optB88-vdW": 0.9, "rev-vdW-DF2": 0.9, "ωB97M-V": 0.86}, "agreement": "The slab's 5 methods with dispersion span 0.07 eV, or 8% of r²SCAN+rVV10's value."}, {"quantity": "reaction energy with all the products on the surface, from the reactants apart", "eV": {"r²SCAN+rVV10": -0.88, "HSE06-D3(BJ)": -0.99, "optB88-vdW": -0.84, "rev-vdW-DF2": -0.69, "ωB97M-V": -0.81}, "agreement": "The slab's 5 methods with dispersion agree on the sign, and span 0.30 eV, or 34% of r²SCAN+rVV10's value."}, {"quantity": "reaction energy with the by-product in the gas, from the reactants apart", "eV": {"r²SCAN+rVV10": -0.47, "HSE06-D3(BJ)": -0.55, "optB88-vdW": -0.4, "rev-vdW-DF2": -0.3, "ωB97M-V": -0.45}, "agreement": "The slab's 5 methods with dispersion agree on the sign, and span 0.25 eV, or 53% of r²SCAN+rVV10's value."}, {"quantity": "desorption energy of the by-product, which includes the surface's relaxation afterwards, with no barrier searched for", "eV": {"r²SCAN+rVV10": 0.41, "HSE06-D3(BJ)": 0.44, "optB88-vdW": 0.44, "rev-vdW-DF2": 0.39, "ωB97M-V": 0.36}, "agreement": "The slab's 5 methods with dispersion agree on the sign, and span 0.08 eV, or 20% of r²SCAN+rVV10's value."}], "states": [{"state": "the path's start", "is": "a minimum", "energy_eV": -1.58, "lengths_Å": {"Sn106–N103": 2.39, "N103–H104": 1.02, "Sn106–Cl107": 2.42, "H104–Cl107": 2.84}, "bonded_neighbours_Å": {"N103": "H104 1.02, H105 1.02, Si71 1.79, Sn106 2.39", "H104": "N103 1.02", "Sn106": "N97 2.23, N103 2.39, Cl108 2.35, Cl109 2.39, Cl107 2.42, Cl110 2.51", "Cl107": "Sn106 2.42"}, "bader_charges_e": {"N103": -1.55, "H104": 0.43, "Sn106": 2.18, "Cl107": -0.64, "sum over the atoms from the gas": -0.31}, "gap_eV": {"r²SCAN+rVV10": 2.85, "HSE06-D3(BJ)": 3.76}, "dipole_e_Å": -0.95, "other_bonds_since_the_reactants": "N97–Sn106 formed"}, {"state": "saddle 1", "is": "a saddle", "energy_eV": -0.95, "lengths_Å": {"Sn106–N103": 2.25, "N103–H104": 1.03, "Sn106–Cl107": 3.04, "H104–Cl107": 2.24}, "angles_deg": {"H104–N103–Sn106": 99, "Cl107–Sn106–N103": 65}, "imaginary_wavenumber_per_cm": 86, "bonded_neighbours_Å": {"N103": "H105 1.02, H104 1.03, Si71 1.79, Sn106 2.25", "H104": "N103 1.03", "Sn106": "N97 2.22, N103 2.25, Cl109 2.35, Cl108 2.38, Cl110 2.50", "Cl107": "none"}, "bader_charges_e": {"N103": -1.53, "H104": 0.46, "Sn106": 2.17, "Cl107": -0.76}, "gap_eV": {"r²SCAN+rVV10": 2.51, "HSE06-D3(BJ)": 3.42}, "dipole_e_Å": -1.01, "other_bonds_since_the_reactants": "N97–Sn106 formed"}, {"state": "intermediate 1", "is": "a minimum", "energy_eV": -1.78, "lengths_Å": {"Sn106–N103": 2.26, "N103–H104": 1.02, "Sn106–Cl107": 4.87, "H104–Cl107": 4.53}, "bonded_neighbours_Å": {"N103": "H105 1.02, H104 1.02, Si71 1.79, Sn106 2.26", "H104": "N103 1.02", "Sn106": "N103 2.26, N97 2.27, N91 2.27, Cl109 2.36, Cl110 2.40, Cl108 2.41", "Cl107": "none"}, "bader_charges_e": {"N103": -1.53, "H104": 0.43, "Sn106": 2.21, "Cl107": -0.78}, "gap_eV": {"r²SCAN+rVV10": 2.85, "HSE06-D3(BJ)": 3.76}, "dipole_e_Å": -0.85, "other_bonds_since_the_reactants": "N91–Sn106 and N97–Sn106 formed"}, {"state": "saddle 2", "is": "a saddle", "energy_eV": -0.86, "lengths_Å": {"Sn106–N103": 2.05, "N103–H104": 2.61, "Sn106–Cl107": 4.66, "H104–Cl107": 1.3}, "angles_deg": {"H104–N103–Sn106": 93, "Cl107–Sn106–N103": 45}, "imaginary_wavenumber_per_cm": 221, "bonded_neighbours_Å": {"N103": "H105 1.01, Si71 1.69, Sn106 2.05", "H104": "Cl107 1.30", "Sn106": "N103 2.05, N97 2.32, N91 2.34, Cl108 2.39, Cl109 2.40, Cl110 2.46", "Cl107": "H104 1.30"}, "bader_charges_e": {"N103": -1.75, "H104": 0.35, "Sn106": 2.22, "Cl107": -0.37}, "gap_eV": {"r²SCAN+rVV10": 3.2, "HSE06-D3(BJ)": 4.11}, "dipole_e_Å": -0.89, "other_bonds_since_the_reactants": "N91–Sn106 and N97–Sn106 formed"}, {"state": "the path's end", "is": "a minimum", "energy_eV": -0.88, "lengths_Å": {"Sn106–N103": 2.04, "N103–H104": 3.12, "Sn106–Cl107": 4.53, "H104–Cl107": 1.31}, "bonded_neighbours_Å": {"N103": "H105 1.01, Si71 1.69, Sn106 2.04", "H104": "Cl107 1.31", "Sn106": "N103 2.04, N91 2.31, N97 2.35, Cl108 2.38, Cl109 2.43, Cl110 2.47", "Cl107": "H104 1.31"}, "bader_charges_e": {"N103": -1.76, "H104": 0.36, "Sn106": 2.22, "Cl107": -0.4}, "gap_eV": {"r²SCAN+rVV10": 3.14, "HSE06-D3(BJ)": 4.06}, "dipole_e_Å": -0.85, "other_bonds_since_the_reactants": "N91–Sn106 and N97–Sn106 formed"}, {"state": "the surface after the step", "is": "a minimum", "lengths_Å": {"Sn106–N103": 2.05}, "bonded_neighbours_Å": {"N103": "H105 1.01, Si71 1.69, Sn106 2.05", "Sn106": "N103 2.05, N91 2.33, N97 2.36, Cl109 2.38, Cl108 2.39, Cl110 2.48"}, "bader_charges_e": {"N103": -1.76, "Sn106": 2.22}, "gap_eV": {"r²SCAN+rVV10": 3.28, "HSE06-D3(BJ)": 4.18}, "band_edges_from_the_vacuum_eV": {"r²SCAN+rVV10": {"highest_filled": -6.59, "lowest_empty": -3.32}, "HSE06-D3(BJ)": {"highest_filled": -7.24, "lowest_empty": -3.05}}, "dipole_e_Å": -0.86, "other_bonds_since_the_reactants": "N91–Sn106 and N97–Sn106 formed"}, {"state": "the leaving gas", "is": "a molecule of HCl", "lengths_Å": {"H104–Cl107": 1.28}, "bonded_neighbours_Å": {"H104": "Cl107 1.28", "Cl107": "H104 1.28"}, "bader_charges_e": {"H104": 0.29, "Cl107": -0.29}, "homo_lumo_gap_eV": {"r²SCAN+rVV10": 7.77, "HSE06-D3(BJ)": 8.29}}], "vibrations_at_its_top": {"method": "r²SCAN+rVV10, harmonic, with imaginary wavenumbers written as negative", "moving_atoms": "H6Cl4N3Sn", "zero_point_energy_less_the_reactants_eV": -0.04, "wavenumbers_per_cm": [3529, 3511, 3496, 3420, 3415, 2728, 1584, 1574, 1097, 964, 948, 935, 909, 808, 695, 640, 610, 600, 536, 456, 412, 383, 377, 328, 317, 307, 273, 253, 233, 171, 134, 127, 122, 113, 100, 94, 71, 63, 56, 49, 40, -230]}, "positions_Å": {"saddle 2": "Si71 1.31 1.40 13.28; N91 -1.60 3.10 13.94; N97 1.32 4.78 13.99; N103 0.94 1.86 14.87; H104 3.06 2.22 16.37; H105 0.72 1.09 15.50; Sn106 0.05 3.58 15.52; Cl107 4.13 1.49 16.36; Cl108 -1.47 2.50 17.02; Cl109 1.77 4.17 17.08; Cl110 -1.12 5.74 15.69", "the surface after the step": "Si71 1.28 1.40 13.28; N91 -1.60 3.07 13.94; N97 1.32 4.77 14.00; N103 0.83 1.79 14.86; H105 1.37 1.33 15.58; Sn106 0.02 3.54 15.54; Cl108 -1.59 2.58 17.02; Cl109 1.74 4.10 17.09; Cl110 -1.12 5.74 15.66"}, "notes_on_the_results": {"doubts": ["At saddle 2 none of the step's own bonds is clearly forming or breaking: each is either well beyond a bond's length or little changed by the unstable mode, in which H104 moves most. So it's either a very loose saddle or that of another motion on the way, such as a group's turning. Values that rest on it are this path's, and a better path may lie lower."]}}], "rates": {"about": "Rates are by transition-state theory, from each named method's energies on r²SCAN+rVV10's structures, with a value for each temperature. The spread is the range of the methods' logarithms. rev-vdW-DF2 and optB88-vdW are close kin, so their agreement shows little. Gases are ideal, with their translation, rigid rotation, symmetry number and spin. Calculated vibrations are r²SCAN+rVV10's harmonic ones, of the whole molecule and of the surface's light atoms that it engages. A small imaginary one counts as real, and any under 50 cm⁻¹ is raised to that. Every site is taken to cover 0.2 nm², to match the calculated one, to ignore its neighbours and to trap each molecule that strikes it while it's empty. Desorption follows from that by detailed balance. “At once” marks a constant over kT/h, about 10¹³ s⁻¹, where this theory fails and no spread is given. A reaction's rate is how fast an unreacted site is converted for good, if that were its only reaction. A product can fall back until its by-product leaves, or until a further step uses it up, which is assumed to take a second. Only the time that a site spends unreacted is counted, so a rate can exceed that step's. The rate includes the wait for a molecule, so it can't exceed the collisions, and methods that all reach that limit may still differ on the barrier. Tunnelling, other conformers and a weakly bound molecule's free gliding are left out, so the spread isn't the whole error. These are single steps on an ideal face, and not rates of growth.", "celsius": [150, 250, 350, 450], "gas_pressure_Pa": 10, "log10_collisions_with_a_site_per_second": [4.2, 4.2, 4.1, 4.1], "the_whole_molecule": {"vibrations": "calculated", "entropy_of_adsorption_J_per_mol_K_at_250_C_and_1_bar": -190, "desorption": {"log10_prefactor_per_second_at_250_C": 17.9, "arrhenius_activation_energy_eV_at_250_C": {"r²SCAN+rVV10": 1.49, "rev-vdW-DF2": 1.26, "optB88-vdW": 1.46, "HSE06-D3(BJ)": 1.59, "ωB97M-V": 1.44}, "log10_rate_constant_per_second": {"r²SCAN+rVV10": [0.1, 3.5, 5.8, 7.5], "rev-vdW-DF2": [2.8, 5.7, 7.6, 9.0], "optB88-vdW": [0.4, 3.8, 6.0, 7.6], "HSE06-D3(BJ)": [-1.0, 2.6, 5.0, 6.8], "ωB97M-V": [0.7, 4.0, 6.2, 7.8], "spread": [3.8, 3.1, 2.6, 2.2]}}, "log10_share_of_sites_taken_if_it_did_not_react": {"r²SCAN+rVV10": [0.0, -0.1, -1.7, -3.4], "rev-vdW-DF2": [0.0, -1.6, -3.5, -5.0], "optB88-vdW": [0.0, -0.2, -1.9, -3.6], "HSE06-D3(BJ)": [0.0, 0.0, -1.0, -2.7], "ωB97M-V": [0.0, -0.2, -2.1, -3.7], "spread": [0.0, 1.6, 2.5, 2.3]}}, "reactions": [{"equation": "N–H* + SnCl₄ → N–SnCl₃* + HCl", "vibrations": "calculated", "over_its_transition_state_from_the_bound_molecule": {"log10_prefactor_per_second_at_250_C": 13.5, "arrhenius_activation_energy_eV_at_250_C": {"r²SCAN+rVV10": 0.67, "rev-vdW-DF2": 0.65, "optB88-vdW": 0.69, "HSE06-D3(BJ)": 0.65, "ωB97M-V": 0.66}, "log10_rate_constant_per_second": {"r²SCAN+rVV10": [5.4, 7.0, 8.0, 8.8], "rev-vdW-DF2": [5.8, 7.2, 8.2, 9.0], "optB88-vdW": [5.3, 6.9, 7.9, 8.7], "HSE06-D3(BJ)": [5.7, 7.2, 8.2, 8.9], "ωB97M-V": [5.6, 7.1, 8.1, 8.9], "spread": [0.5, 0.3, 0.3, 0.3]}}, "log10_reverse_rate_constant_per_second": {"r²SCAN+rVV10": [12.6, 12.7, 12.7, 12.8], "rev-vdW-DF2": [12.6, 12.7, 12.7, 12.8], "optB88-vdW": [12.7, 12.7, 12.8, 12.8], "HSE06-D3(BJ)": [12.7, 12.8, 12.8, 12.8], "ωB97M-V": ["at once", 13.0, 13.0, 13.0], "spread": [null, 0.3, 0.3, 0.2]}, "desorption_of_its_by_product": {"log10_prefactor_per_second_at_250_C": 14.8, "arrhenius_activation_energy_eV_at_250_C": {"r²SCAN+rVV10": 0.34, "rev-vdW-DF2": 0.31, "optB88-vdW": 0.36, "HSE06-D3(BJ)": 0.37, "ωB97M-V": 0.29}, "log10_rate_constant_per_second": {"r²SCAN+rVV10": [10.8, 11.6, 12.1, 12.4], "rev-vdW-DF2": [11.1, 11.8, 12.3, 12.6], "optB88-vdW": [10.5, 11.3, 11.9, 12.3], "HSE06-D3(BJ)": [10.5, 11.3, 11.9, 12.2], "ωB97M-V": [11.4, 12.1, 12.5, 12.8], "spread": [0.9, 0.8, 0.6, 0.6]}}, "log10_chance_that_a_colliding_molecule_reacts_before_it_leaves": {"r²SCAN+rVV10": [0.0, 0.0, 0.0, -0.1], "rev-vdW-DF2": [0.0, -0.1, -0.3, -0.6], "optB88-vdW": [0.0, 0.0, 0.0, -0.1], "HSE06-D3(BJ)": [0.0, 0.0, 0.0, 0.0], "ωB97M-V": [0.0, 0.0, 0.0, -0.1], "spread": [0.0, 0.1, 0.3, 0.6]}, "log10_rate_per_site_per_second": {"rev-vdW-DF2": [3.9, 3.8], "optB88-vdW": [3.1, 3.9], "HSE06-D3(BJ)": [3.4], "ωB97M-V": [3.8]}}]}, "run_times": ["placing of the adsorbate's starts, by geometry alone: 3 s on 4 vCPUs (AMD EPYC).", "relaxations with a learned potential, and not DFT, 2 runs (110 atoms): 2 to 28 s each on one shared H100.", "anneals by molecular dynamics, and relaxations with a learned potential, and not DFT, 2 runs (108 to 110 atoms): 32 to 53 s each on one shared H100.", "search for poses with the learned potential PET-MAD-S 1.6.0 and D3 (110 atoms): 977 s on 16 vCPUs (Intel Xeon).", "r²SCAN+rVV10 relaxation, with the learned potential PET-MAD choosing the steps, 10 runs (105 to 110 atoms): 28 to 163 s each on 16 vCPUs (AMD EPYC, Intel Xeon).", "r²SCAN+rVV10 single point, with a search for lower electronic states, 10 runs (105 to 110 atoms): 36 to 179 s each on 16 vCPUs (AMD EPYC, Intel Xeon).", "r²SCAN+rVV10 relaxation of a molecule in the DFT code, with the learned potential PET-MAD choosing the steps, 2 runs (2 to 5 atoms): 27 to 40 s each on 8 vCPUs (AMD EPYC, Intel Xeon).", "r²SCAN+rVV10 single point of a molecule in the DFT code, with a search for lower electronic states, 2 runs (2 to 5 atoms): 25 to 55 s each on 8 vCPUs (AMD EPYC, Intel Xeon).", "search for the step's paths with the learned potential PET-MAD and D3(BJ) (110 atoms): 3,917 s on 16 vCPUs (AMD EPYC).", "first guesses at the step's saddles with the learned potential PET-MAD and D3(BJ) (110 atoms): 308 s on 16 vCPUs (Intel Xeon).", "searches for saddles and their ends with a learned potential, and not DFT, 3 runs (110 atoms): 42 to 204 s each on one shared H100.", "turning groups about their bonds, with no energies: 3 s on 4 vCPUs (AMD EPYC).", "checks of the proposed structures with the learned potential PET-MAD and D3(BJ) (110 atoms): 508 s on 8 vCPUs (AMD EPYC).", "r²SCAN+rVV10 search for saddles and their ends in the DFT code, with the learned potential PET-MAD choosing the steps (110 atoms): 1,563 s on 32 vCPUs (Intel Xeon).", "rev-vdW-DF2 single point of a molecule in the DFT code, with a search for lower electronic states, 2 runs (2 to 5 atoms): 15 to 24 s each on 8 vCPUs (AMD EPYC, Intel Xeon).", "optB88-vdW single point of a molecule in the DFT code, with a search for lower electronic states, 2 runs (2 to 5 atoms): 17 to 23 s each on 8 vCPUs (AMD EPYC, Intel Xeon).", "HSE06-D3(BJ) single point of a molecule in the DFT code, with a search for lower electronic states, 2 runs (2 to 5 atoms): 18 to 26 s each on 8 vCPUs (AMD EPYC, Intel Xeon).", "ωB97M-V single point of a molecule in the DFT code, with a search for lower electronic states, 2 runs (2 to 5 atoms): 72 to 160 s each on 8 vCPUs (Intel Xeon).", "rev-vdW-DF2 single point, with a search for lower electronic states, 2 runs (105 to 110 atoms): 24 to 46 s each on 16 vCPUs (AMD EPYC, Intel Xeon).", "optB88-vdW single point, with a search for lower electronic states, 2 runs (105 to 110 atoms): 23 to 33 s each on 16 vCPUs (AMD EPYC).", "HSE06-D3(BJ) single point, with a search for lower electronic states (105 atoms): 13 s on one H200.", "ωB97M-V single point, with a search for lower electronic states (105 atoms): 25 s on one H200.", "rev-vdW-DF2 single points on 6 structures in the DFT code, with a search for lower electronic states (110 atoms): 157 s on 16 vCPUs (AMD EPYC).", "optB88-vdW single points on 6 structures in the DFT code, with a search for lower electronic states (110 atoms): 395 s on 16 vCPUs (Intel Xeon).", "HSE06-D3(BJ) single points on 6 structures in the DFT code, with a search for lower electronic states (110 atoms): 778 s on 16 vCPUs (AMD EPYC).", "ωB97M-V single points on 6 structures in the DFT code, with a search for lower electronic states (110 atoms): 3,323 s on 16 vCPUs (Intel Xeon).", "r²SCAN+rVV10 force constants by finite differences in the DFT code, 6 runs (105 to 110 atoms): 214 to 1,044 s each on 16 vCPUs (AMD EPYC, Intel Xeon).", "r²SCAN+rVV10 force constants by finite differences in the DFT code, 2 runs (2 to 5 atoms): 42 to 447 s each on 8 vCPUs (Intel Xeon).", "HSE06-D3(BJ) single point, with a search for lower electronic states (110 atoms): 155 s on 16 vCPUs (AMD EPYC).", "ωB97M-V single point, with a search for lower electronic states (110 atoms): 585 s on 16 vCPUs (Intel Xeon)."]}